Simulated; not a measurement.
{"formula": "KNa2Sn2Br7", "space_group": "Imm2", "property": "spin–orbit splittings at the band edges", "method": {"name": "r²SCAN with spin–orbit coupling", "program": "dft", "known_error": "In our tests on 11 semiconductors with no atom heavier than tellurium, r²SCAN's split-off energies were typically 5% under the measured ones (in Carrier and Wei, arXiv:cond-mat/0403409), while its gaps are usually too narrow, and its spin splittings have had only one test against measurement (Sakano et al., arXiv:1205.3005)."}, "notes": ["The bands, and so the gap, were made self-consistent with spin–orbit coupling, with no atom moved.", "Coordinates of k are in the reciprocal axes of the conventional cell.", "The remaining notes are on the crystal's structure and ground state.", "The gap of a halide in r²SCAN+rVV10 is typically 25 to 35% too narrow, by our tests.", "With spin–orbit coupling a gap in r²SCAN+rVV10 is usually too narrow, so it needn't be nearer the real one than the gap without."], "structure": {"cell": {"a": 5.848, "b": 23.083, "c": 5.879}, "sites": [["K", "2a", 0, 0, 0], ["Na", "4d", 0, 0.251, 0.3701], ["Sn", "4d", 0, 0.3763, 0.874], ["Br", "2b", 0, 0.5, 0.8274], ["Br", "4d", 0, 0.12, 0.3634], ["Br", "4d", 0, 0.2471, 0.8707], ["Br", "4d", 0, 0.3811, 0.352]], "relaxed_in": "r²SCAN+rVV10", "starting_structure": "a calculated one from the Alexandria database"}, "values": {"r²SCAN_gap_without_the_coupling_eV": 1.24, "r²SCAN_gap_with_the_coupling_eV": 1.05, "valence_top_at": "near k = (0.5, 0.33, 0.5)", "conduction_bottom_at": "near k = (0.5, 0.33, 0.5)", "valence_spin_splitting_meV": 2, "valence_spin_splitting_coefficient_α_eV_Å": 0.25, "conduction_spin_splitting_meV": 10, "conduction_spin_splitting_coefficient_α_eV_Å": 0.27}, "ground_state": {"method": "r²SCAN+rVV10", "program": "dft", "energy_above_hull_meV_per_atom": 60, "magnetic_order": "none"}, "notes_on_the_results": {"notes": ["Without the coupling, neither edge is a threefold level that lies clear of the other bands, so no split-off energy is given.", "Spins at the valence edge: the band's two branches lie 1.8 meV apart. The edge lies 0.091 Å⁻¹ from the zone-boundary point k = (0.5, 0, 0.5), where time reversal makes them meet, and under 1 meV higher than the band there. Near that point they part by 2αk, with a linear coefficient α of 0.25 eV Å roughly along [1 0 0] and next to nothing across it. The edge was found in a direction in which α is under 0.05 eV Å. The spins keep mostly to one axis, along [0 1 0]. Their component along it makes up 100% of their squared length, with each direction of k weighted by its splitting squared. Rashba's pattern makes up 51% of the spins' squared length, with the same weights.", "Spins at the conduction edge: the band's two branches lie 10 meV apart. The edge lies 0.091 Å⁻¹ from the zone-boundary point k = (0.5, 0, 0.5), where time reversal makes them meet, and 2.4 meV lower than the band there. Near that point they part by 2αk, with a linear coefficient α of 0.27 eV Å roughly along [1 0 0], 0.07 along [0 1 0], and next to nothing at right angles to both. The edge's offset is partly in a direction with less splitting, and parts the levels only as 0.022 Å⁻¹ would at the largest α. The spins keep mostly to one axis, along [0 1 0]. Their component along it makes up 99% of their squared length, with each direction of k weighted by its splitting squared. But the spin–orbit field that splits the branches keeps less to one axis than the spins do, since they follow it more fully along some axes than along others. The field's share, which is the largest α² over the sum of α² along α's three principal axes, is 95%, and counts as the overall share. Rashba's pattern makes up 57% of the spins' squared length, with the same weights."]}, "run_times": {"this_property": ["r²SCAN single point, 2 runs (12 atoms): 11 s (25 k-points) and 43 s (100 k-points) on 4 vCPUs (Intel Xeon).", "r²SCAN single point with band energies (12 atoms, 25 k-points, bands at 60 k-points): 21 s on 16 vCPUs (Intel Xeon).", "r²SCAN single point with band energies, 3 runs (12 atoms, 25 k-points): from 22 s (bands at 6 k-points) to 35 s (bands at 23 k-points) on 4 vCPUs (Intel Xeon), summing to 82 s.", "r²SCAN+SOC single point with band energies (12 atoms, 25 k-points, with a search for the band edges over many further k-points): 61 s on 16 vCPUs (Intel Xeon).", "Together these used 31 vCPU-minutes."]}}